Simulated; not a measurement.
{"formula": "FeZrI6", "space_group": "P-31m", "property": "relaxed structure and formation energy", "method": {"name": "r²SCAN+U+rVV10 (U = 2.5 eV on Fe)", "program": "our DFT code", "known_error": "On oxides and halides with a U in our tests, it missed measured formation enthalpies by 0.03 eV per atom and volumes by 2% on average. Its competing phases and elements may have used any of our builds. Put on one zero, their energies agreed within 0.13 meV per atom in nine of ten, but about one magnetic run in fifty ended in another state."}, "notes": ["A learned potential took the relaxation's first steps, and DFT finished it. No distortion of lower symmetry was looked for, except any that an order of spins or orbitals brings, so the crystal may be unstable against one.", "The values with spin–orbit coupling rest on a further run, with no atom moved and the spins started along c. All the others leave it out. In our tests on six compounds, our DFT code and VASP differed by 0.01 eV per atom on average in the coupling's effect on the formation energy.", "The hull is built from a list of measured and predicted phases of these elements, in the same method. Most of those were relaxed by a learned potential and then loosely by DFT, which in a few left the potential's cell as it was.", "The energies of the metals with a U, and of O₂, F₂ and Cl₂, each have a shift that is fitted to measured formation enthalpies.", "Our list of phases has no other structure of this formula, so none was compared.", "Its gap is called direct or indirect in the zone of the magnetic cell, which is twice as large as the crystal's primitive cell and folds its bands.", "In our tests on five chlorides and bromides, the gap in r²SCAN with a U was up to 1.5 eV too narrow.", "With spin–orbit coupling a gap in r²SCAN+U+rVV10 is usually too narrow, so it needn't be nearer the real one than the gap without.", "r²SCAN+U+rVV10 can choose the wrong magnetic order, or give one to a crystal that really has none."], "caution": "Some of these results are doubtful; see the notes after them.", "structure": {"cell": {"a": 7.198, "c": 6.662}, "sites": [["Fe", "1a", 0, 0, 0], ["Zr", "1b", 0, 0, 0.5], ["I", "6k", 0.3215, 0, 0.2473]], "relaxed_in": "r²SCAN+U+rVV10 (U = 2.5 eV on Fe)", "before_relaxation": {"source": "a calculated one from the Alexandria database", "space_group": "C2/m", "cell": {"a": 8.069, "b": 13.43, "c": 6.617, "beta": 91.73}, "sites": [["Fe", "2a", 0, 0, 0], ["Zr", "2c", 0, 0, 0.5], ["I", "4i", 0.2879, 0, 0.7675], ["I", "8j", 0.1438, 0.1497, 0.2482]]}}, "values": {"formation_energy_eV_per_atom": -0.822, "energy_above_hull_meV_per_atom": 3, "band_gap_eV": 1.92, "gap_is_direct": false, "least_direct_gap_eV": 2.02, "density_g_per_cm3": 5.05, "volume_Å3_per_atom": 37.37, "magnetic_order": "antiferromagnetic", "kind_of_order_is_decided_in_this_method": true, "net_moment_μB_per_formula_unit": 0.0, "formation_energy_with_spin_orbit_eV_per_atom": -0.806, "band_gap_with_spin_orbit_eV": 1.73, "dimensions_of_bonding": 1, "is_polar": false, "nearest_neighbours_Å": {"Fe–I": 2.84, "Zr–I": 2.86}, "neighbours": {"Fe": "6 I at 2.84 Å and 2 Zr at 3.33 Å [FeI₆ octahedron]", "Zr": "6 I at 2.86 Å and 2 Fe at 3.33 Å [ZrI₆ octahedron]", "I": "1 Fe at 2.84 Å and 1 Zr at 2.86 Å (Fe–I–Zr 71°)"}, "lowest_mixture_of_other_formulas": [{"formula": "ZrI4", "space_group": "P2/c", "share_of_atoms": 0.625, "formation_energy_eV_per_atom": -1.061, "structure_is_from": "the Materials Project"}, {"formula": "FeI2", "space_group": "C2/m", "share_of_atoms": 0.375, "formation_energy_eV_per_atom": -0.431, "structure_is_from": "the Materials Project"}], "energy_above_that_mixture_meV_per_atom": 3}, "notes_on_the_results": {"notes": ["The crystal's relaxation began in space group C2/m with 8 atoms in the primitive cell, and ended within 0.03 Å of the higher symmetry of space group P-31m.", "Through its 6 I, Fe shares faces with 2 Zr. Through its 6 I, Zr shares faces with 2 Fe.", "The strongest bonds, judged by their lengths, form chains, and the shortest contact between those is I–I at 4.18 Å.", "The formation energy is relative to Fe's fitted energy, ω-Zr (not its usual form) and solid I₂.", "Occupations of the d shells' natural orbitals, out of 1 for each spin, with U = 2.5 eV on Fe: Fe, majority 1.00 × 4, 0.99 and minority 0.94, 0.17 × 2, 0.03 × 2.", "The electrons with a U may settle in several states, and this is the lowest that a search found in this cell."]}, "run_times": {"relaxation_and_ground_state": ["The learned potential PET-OMat, first guess at the structure, which DFT may not use (8 atoms): 9 s on 4 vCPUs (Intel Xeon).", "Our DFT code, r²SCAN+U+rVV10 single point, 10 runs: from 15 s (8 atoms, 32 k-points, light settings) to 54 s (8 atoms, 36 k-points, spin-polarised) on 4 vCPUs (Intel Xeon), summing to 5.6 min.", "Our DFT code, r²SCAN+U+rVV10 single point, 8 runs (spin-polarised, light settings): from 13 s (8 atoms, 80 k-points) to 39 s (16 atoms, 40 k-points) on 16 vCPUs (Intel Xeon), summing to 3.0 min.", "Our DFT code, r²SCAN+U+rVV10 search for the lowest filling of the orbitals, 2 runs (spin-polarised, light settings): 79 s (16 atoms, 4 k-points) and 1.9 min (8 atoms, 8 k-points) on 4 vCPUs (Intel Xeon).", "Our DFT code, r²SCAN+U+rVV10 relaxation, 7 runs (spin-polarised): from 24 s (8 atoms, 32 k-points, 3 steps) to 95 s (8 atoms, 128 k-points, 2 steps) on 16 vCPUs (Intel Xeon), summing to 6.2 min.", "Our DFT code, r²SCAN+U+rVV10 single point with band energies, 4 runs (16 atoms, spin-polarised): from 19 s (12 k-points, bands at 9 k-points) to 74 s (80 k-points, bands at 44 k-points) on 16 vCPUs (Intel Xeon), summing to 2.9 min.", "Our DFT code, r²SCAN+U+rVV10+SOC single point with band energies, 2 runs (16 atoms, 12 k-points): 51 s (bands at 9 k-points) and 1.8 min (with a search for the band edges over many further k-points) on 16 vCPUs (Intel Xeon).", "Together these used 4.5 vCPU-hours."]}}